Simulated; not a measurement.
{"formula": "ScCo", "space_group": "Cmcm", "property": "magnetocrystalline anisotropy and orbital moments", "method": {"name": "r²SCAN with spin–orbit coupling, in the projected form, by second variation, summed by tetrahedra", "program": "dft", "known_error": "On 20 ferromagnetic metals in our tests, given their measured structures and orders, it had the measured easy direction for 16 and the anisotropy constant within a factor of two for 10, but another order can reverse its sign. r²SCAN has no unique form for spins that can tilt. On 60 random magnets with small cells, in the DFT code but with smearing, older PAW data and coarser k-meshes, the spin–orbit part in its multicollinear form, which we trust less, differed from the projected form's by a median of 21%, and had the other sign for 6. In the projected form, second variation came within 10% of self-consistent runs for 56 of the 58 of those that had both."}, "notes": ["The anisotropy is for 0 K, and includes the dipolar energy. We haven't tested the orbital moments against measurements.", "The remaining notes are on the crystal's structure and ground state.", "r²SCAN puts the magnetic metals Cr, Fe and Co too low in energy beside many of their compounds, so one that has been made can seem unstable, most of all where that element is among its competing phases.", "r²SCAN can give a metal moments that are too large, or that the real one lacks, and can choose the wrong order."], "caution": "The crystal's structure or ground state is in some doubt; see the notes after the results.", "values": {"anisotropy_constant_MJ_per_m3": 0.0045, "anisotropy_energy_meV_per_magnetic_atom": 0.001, "hard_axis": "[0.56 1 0]", "direction_is_clear_of_the_k_point_error": false, "orbital_moments_μB": {"spins along [1 −0.09 0]": {"Sc": -0.003, "Co": 0.051}, "spins along c": {"Sc": -0.005, "Co": 0.052}}}, "structure": {"cell": {"a": 3.826, "b": 9.544, "c": 3.741}, "sites": [["Sc", "4c", 0, 0.1475, 0.25], ["Co", "4c", 0, 0.4406, 0.25]], "relaxed_in": "r²SCAN", "starting_structure": "a calculated one from the Alexandria database"}, "ground_state": {"method": "r²SCAN", "program": "dft", "energy_above_hull_meV_per_atom": 156, "magnetic_order": "antiferromagnetic"}, "notes_on_the_results": {"notes": ["In the calculated order, spins are parallel out to 3.74 Å, and opposed in all of the Co–Co pairs at 3.83 Å and in all at 4.41 Å. The real crystal's pattern can be another.", "Spin–orbit coupling is added to the collinear state by second variation. In r²SCAN the spin moments within atomic spheres are Sc ±0.10, Co ±1.33 μB.", "The easiest direction comes out as [1 −0.09 0]. Spins along c cost 0.0010 meV per magnetic atom more, and along [0.56 1 0], the hardest, 0.0925. The barrier between the first two is K = 0.005 MJ/m³, to within about 0.009 from the k-points and how they are summed. K is too near its error, so which direction is easier isn't settled. The order has less symmetry than the crystal, and this is for the domain whose spins are reversed by the shortest step along [1 −1 0] and kept by that along [110].", "In meV per magnetic atom, the energy along c less that along [1 −0.09 0] is made of +0.0243 from spin–orbit coupling in second variation with smearing, +0.0008 from removing the smearing and −0.0241 from the dipolar fields between the atoms (without a sample's shape). Half the change in each element's spin–orbit energy is Sc −0.0062, Co +0.0302. That splits what two elements cause together equally between them, and would add up to the first part if second order were exact.", "Orbital moments are means over a site's atoms, projected on orthogonalised (Löwdin) atomic orbitals, in second variation, and positive where parallel to the atom's spin.", "The dipolar part is summed over the spin density of the run without spin–orbit coupling. It leaves out each atom's field on itself, taking an atom to be all the points that lie nearest to it. With touching spheres as the atoms, it would be −0.0272 meV per magnetic atom, in place of −0.0241.", "In its projected form, r²SCAN sees the spin density only along the direction that is being tested, so a tilt of the spins away from that direction has no exchange field.", "The finest k-mesh has 2,304 points. The directions' energies are summed on it by tetrahedra, which have no smearing but converge more slowly with the k-mesh. The density, the spin and orbital moments and the elements' shares have a Gaussian smearing of 0.1 eV. The PAW data and the cutoff, of 561 eV, are the defaults of the DFT code.", "The remaining notes are on the crystal's structure and ground state.", "The crystal lies 156 meV per atom above another structure of this formula, a measured one (COD 1523971) in space group Pm-3m.", "In its magnetic order, a distortion strains the crystal by up to 0.3%, which is averaged out in the structure that is given."]}, "run_times": {"this_property": ["r²SCAN single point (8 atoms, 288 k-points, spin-polarised): 27 s on 4 vCPUs (Intel Xeon).", "NumPy and SciPy, dipolar sum over the spin density: 2 s on 4 vCPUs (Intel Xeon).", "r²SCAN single point with force-theorem magnetic anisotropy, continued from the converged state (8 atoms, 288 k-points, 2,304-point k-mesh for the non-self-consistent bands, spin-polarised): 6.2 min on 4 vCPUs (Intel Xeon).", "Together these used 27 vCPU-minutes."]}}